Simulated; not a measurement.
{"series": "Ti in the voids of amorphous conductors", "what_changes": "the host", "about": "These values are gathered from the members' own records, and the series may have further members that aren't given here. A pair of members is compared in the methods that have both. The methods disagree on it if two put it in opposite orders, each by more than any stated margin, and it's otherwise too close to tell if one is within that margin. Signs are counted likewise. A percentage is null where the mean size is within the margin. Agreement between methods doesn't show that they're right.", "quantities": [{"quantity": "the mean solution energy of an extra atom that was put into a void, against its element, in eV", "methods_and_checks": [{"for": ["amorphous Al₆₀Ti₄₀", "amorphous Co₅₀Ta₅₀", "amorphous Co₅₀Ti₅₀", "amorphous Co₅₀Zr₅₀", "amorphous Co₅₅W₄₅", "amorphous Cu₅₀Ta₅₀", "amorphous Cu₅₀Zr₅₀", "amorphous Ir₄₅Ta₅₅", "amorphous Ni₅₀Ta₅₀", "amorphous Ni₅₅W₄₅", "amorphous Ni₆₀Nb₄₀", "amorphous Ru₅₀Ti₅₀", "amorphous Ru₅₀Zr₅₀", "amorphous Ru₇₀Ta₃₀", "amorphous Ti₆₀Ni₄₀"], "about": "Plane-wave PAW DFT, on paths that a learned potential proposed, in cells of 100 to 120 atoms that learned potentials quenched. The other methods are single points on them, and PBEsol's and RPBE's are scaled to their own volumes. This missed its check. In 16 scored cases in glasses of metals alone, the main method's mean barrier was on average 48% from the measured activation energy of diffusion (Hahn et al., 1987; Dörner and Mehrer, 1991; Sharma et al., 1994; Faupel et al., 2003; Rigoni et al., 2024), and too low in all, where our mark was 20%. So these single hops' barriers and rates shouldn't be taken for those of long-range diffusion. Changes between guests in one glass were off by a mean of 0.18 eV, or 65% of their measured size, and 8 of the 8 over 0.3 eV had the right sign. Ag's mean barrier in CuZr was 32% over a doubtful measurement that we had set aside beforehand. No solution energy was checked. Sites differ, so in nitrides and carbides a case's mean solution energy has a standard error of about 0.24 eV (34% of its typical size), and its mean barrier one of 0.23 eV (18%). In other hosts those are 0.16 eV (26%) and 0.18 eV (16%)."}, {"for": ["amorphous Co₂₀Fe₆₀B₂₀", "amorphous Co₆₉W₁₄P₁₇", "amorphous Fe₄₀Ni₄₀B₂₀", "amorphous Ni₈₀P₂₀", "amorphous Pd₈₀Si₂₀", "amorphous Ru₇₂B₂₈", "amorphous Ru₈₀P₂₀"], "about": "Plane-wave PAW DFT, on paths that a learned potential proposed, in cells of 100 to 120 atoms that learned potentials quenched. The other methods are single points on them, and PBEsol's and RPBE's are scaled to their own volumes. This missed its check. In 16 scored cases in Pd–Cu–Si and Fe–Ni–B glasses, the main method's mean barrier was on average 58% from the measured activation energy of diffusion (as tabulated by Faupel et al., Rev. Mod. Phys., 2003), and too low in all, where our mark was 25%. So these single hops' barriers and rates shouldn't be taken for those of long-range diffusion. Changes between guests in one glass were off by a mean of 0.84 eV, or 95% of their measured size, and 29 of the 45 over 0.3 eV had the right sign. No solution energy was checked. Sites differ, so in nitrides and carbides a case's mean solution energy has a standard error of about 0.24 eV (34% of its typical size), and its mean barrier one of 0.23 eV (18%). In other hosts those are 0.16 eV (26%) and 0.18 eV (16%)."}, {"for": ["amorphous Hf₄₁Si₁₁N₄₈", "amorphous MoN", "amorphous Mo₂C", "amorphous Mo₃₆Si₁₈N₄₆", "amorphous NbN", "amorphous Ru₃₇Ta₃₇N₂₆", "amorphous Ru₄₆W₂₈N₂₆", "amorphous TaC", "amorphous TaN", "amorphous Ta₂N", "amorphous Ta₃₆Si₁₄N₅₀", "amorphous Ta₃₉Al₁₄N₄₇", "amorphous Ta₄N", "amorphous Ta₄N₅", "amorphous Ta₄₀W₃₅Si₂₅", "amorphous Ta₅₀C₂₅N₂₅", "amorphous Ta₅₀N₃₂O₁₈", "amorphous Ta₅₀Si₂₀N₃₀", "amorphous Ta₇₅Si₂₅", "amorphous TiB₂", "amorphous TiN", "amorphous TiSi", "amorphous Ti₃₅Al₁₅N₅₀", "amorphous Ti₃₅Si₂₂N₄₃", "amorphous Ti₃₈B₂₅N₃₇", "amorphous Ti₄₂C₁₇N₄₁", "amorphous Ti₄₂Si₈N₅₀", "amorphous Ti₄₇N₃₃O₂₀", "amorphous VN", "amorphous WN", "amorphous WSi₂", "amorphous W₂C", "amorphous W₂N", "amorphous W₃₆Si₁₄N₅₀", "amorphous W₃₉Si₂₃N₃₈", "amorphous W₄N", "amorphous W₅₀Si₂₀N₃₀", "amorphous W₆₄B₂₀N₁₆", "amorphous ZrB₂", "amorphous Zr₄₁Si₁₁N₄₈"], "about": "Plane-wave PAW DFT, on paths that a learned potential proposed, in cells of 100 to 120 atoms that learned potentials quenched. The other methods are single points on them, and PBEsol's and RPBE's are scaled to their own volumes. This missed its check. It rests on three loose measurements of Cu's activation energy, with a mark of 25% on average. The last probably includes the energy of solution, and our mean top over the element is 58% under it. We found no value that we could use for amorphous Ta–N, Ta–Si–N, Ti–Si–N, W–N or a carbide. In 32 scored cases in metallic glasses the same barrier was on average 53% off, and too low in all. So these single hops' barriers and rates shouldn't be taken for those of long-range diffusion. No solution energy was checked. Sites differ, so in nitrides and carbides a case's mean solution energy has a standard error of about 0.24 eV (34% of its typical size), and its mean barrier one of 0.23 eV (18%). In other hosts those are 0.16 eV (26%) and 0.18 eV (16%)."}], "members": [{"member": "amorphous Al₆₀Ti₄₀"}, {"member": "amorphous Co₂₀Fe₆₀B₂₀"}, {"member": "amorphous Co₅₀Ta₅₀"}, {"member": "amorphous Co₅₀Ti₅₀"}, {"member": "amorphous Co₅₀Zr₅₀"}, {"member": "amorphous Co₅₅W₄₅"}, {"member": "amorphous Co₆₉W₁₄P₁₇"}, {"member": "amorphous Cu₅₀Ta₅₀", "note": "In 5 of 6 places it took a host atom's site. Its record has doubts on 1 of 6 places.", "r²SCAN": 0.42, "PBEsol": 0.43, "RPBE": 0.47}, {"member": "amorphous Cu₅₀Zr₅₀", "note": "In 2 of 6 places it took a host atom's site.", "RPBE": 0.56}, {"member": "amorphous Fe₄₀Ni₄₀B₂₀"}, {"member": "amorphous Hf₄₁Si₁₁N₄₈", "note": "Its record has doubts on 1 of 6 places.", "r²SCAN": -0.12, "PBEsol": -0.62, "RPBE": 0.03}, {"member": "amorphous Ir₄₅Ta₅₅", "note": "In 2 of 6 places it took a host atom's site.", "r²SCAN": -0.15, "PBEsol": -0.3, "RPBE": -0.12}, {"member": "amorphous MoN", "PBEsol": -2.41, "RPBE": -1.74}, {"member": "amorphous Mo₂C", "note": "In 1 of 6 places it took a host atom's site.", "r²SCAN": -0.33, "RPBE": -0.2}, {"member": "amorphous Mo₃₆Si₁₈N₄₆"}, {"member": "amorphous NbN", "note": "Its record has doubts on 2 of 6 places.", "PBEsol": -1.71, "RPBE": -1.09}, {"member": "amorphous Ni₅₀Ta₅₀", "note": "In 6 of 6 places it took a host atom's site.", "PBEsol": 0.18}, {"member": "amorphous Ni₅₅W₄₅", "note": "In 6 of 6 places it took a host atom's site. Its record has doubts on 1 of 6 places.", "r²SCAN": -0.58, "PBEsol": -0.6, "RPBE": -0.53}, {"member": "amorphous Ni₆₀Nb₄₀", "note": "In 4 of 6 places it took a host atom's site.", "PBEsol": -0.07, "RPBE": -0.03}, {"member": "amorphous Ni₈₀P₂₀"}, {"member": "amorphous Pd₈₀Si₂₀", "note": "In 2 of 6 places it took a host atom's site. Its record has doubts on 1 of 6 places.", "r²SCAN": -1.14, "RPBE": -1.1}, {"member": "amorphous Ru₃₇Ta₃₇N₂₆", "r²SCAN": -0.96, "RPBE": -0.8}, {"member": "amorphous Ru₄₆W₂₈N₂₆", "note": "Its record has doubts on 2 of 6 places.", "r²SCAN": -2.33, "PBEsol": -2.12, "RPBE": -1.93}, {"member": "amorphous Ru₅₀Ti₅₀", "note": "In 4 of 6 places it took a host atom's site.", "r²SCAN": -0.47, "PBEsol": -0.53, "RPBE": -0.45}, {"member": "amorphous Ru₅₀Zr₅₀", "note": "In 2 of 6 places it took a host atom's site. Its record has doubts on 1 of 6 places.", "PBEsol": -0.21}, {"member": "amorphous Ru₇₀Ta₃₀", "note": "In 2 of 6 places it took a host atom's site. Its record has doubts on 2 of 6 places.", "r²SCAN": -0.83, "PBEsol": -0.83}, {"member": "amorphous Ru₇₂B₂₈", "note": "In 4 of 6 places it took a host atom's site. Its record has doubts on 1 of 6 places.", "r²SCAN": -1.14, "PBEsol": -0.97, "RPBE": -0.95}, {"member": "amorphous Ru₈₀P₂₀", "note": "In 3 of 6 places it took a host atom's site. Its record has doubts on 1 of 6 places.", "PBEsol": -1.09, "RPBE": -1.01}, {"member": "amorphous TaC", "note": "In 1 of 6 places it took a host atom's site. Its record has doubts on 2 of 6 places.", "r²SCAN": -2.15, "PBEsol": -2.57, "RPBE": -2.01}, {"member": "amorphous TaN", "r²SCAN": -1.16, "PBEsol": -1.58, "RPBE": -0.86}, {"member": "amorphous Ta₂N", "note": "Its record has doubts on 1 of 6 places.", "r²SCAN": -1.0, "PBEsol": -1.24, "RPBE": -0.86}, {"member": "amorphous Ta₃₆Si₁₄N₅₀", "note": "Its record has doubts on 3 of 6 places.", "r²SCAN": -1.75, "PBEsol": -2.05, "RPBE": -1.47}, {"member": "amorphous Ta₃₉Al₁₄N₄₇", "note": "Its record has doubts on 1 of 6 places.", "PBEsol": -0.43, "RPBE": 0.1}, {"member": "amorphous Ta₄N", "note": "In 1 of 6 places it took a host atom's site.", "r²SCAN": -0.64, "PBEsol": -0.69, "RPBE": -0.5}, {"member": "amorphous Ta₄N₅", "note": "Its record has doubts on 4 of 6 places.", "PBEsol": -1.83, "RPBE": -1.16}, {"member": "amorphous Ta₄₀W₃₅Si₂₅", "note": "In 1 of 6 places it took a host atom's site. Its record has doubts on 2 of 6 places.", "r²SCAN": 0.68, "PBEsol": 0.58, "RPBE": 0.71}, {"member": "amorphous Ta₅₀C₂₅N₂₅", "note": "Its record has doubts on 3 of 6 places.", "r²SCAN": -1.28, "PBEsol": -1.6, "RPBE": -1.14}, {"member": "amorphous Ta₅₀N₃₂O₁₈", "note": "Its record has doubts on 1 of 6 places.", "r²SCAN": -1.65, "PBEsol": -1.9}, {"member": "amorphous Ta₅₀Si₂₀N₃₀", "note": "In 2 of 6 places it took a host atom's site. Its record has doubts on 2 of 6 places.", "r²SCAN": -1.28, "PBEsol": -1.29}, {"member": "amorphous Ta₇₅Si₂₅", "note": "In 3 of 6 places it took a host atom's site.", "r²SCAN": 0.98, "PBEsol": 0.88}, {"member": "amorphous TiB₂", "note": "In 3 of 6 places it took a host atom's site. Its record has doubts on 3 of 6 places.", "r²SCAN": -1.57, "PBEsol": -1.78, "RPBE": -1.43}, {"member": "amorphous TiN", "r²SCAN": -0.95, "PBEsol": -1.3, "RPBE": -0.75}, {"member": "amorphous TiSi", "PBEsol": -0.21, "RPBE": -0.16}, {"member": "amorphous Ti₃₅Al₁₅N₅₀", "note": "Its record has doubts on 3 of 6 places.", "PBEsol": -1.63, "RPBE": -0.9}, {"member": "amorphous Ti₃₅Si₂₂N₄₃"}, {"member": "amorphous Ti₃₈B₂₅N₃₇", "note": "In 1 of 6 places it took a host atom's site. Its record has doubts on 1 of 6 places.", "r²SCAN": -1.65, "PBEsol": -2.07, "RPBE": -1.41}, {"member": "amorphous Ti₄₂C₁₇N₄₁", "note": "In 2 of 6 places it took a host atom's site.", "r²SCAN": -1.98, "PBEsol": -2.47, "RPBE": -1.65}, {"member": "amorphous Ti₄₂Si₈N₅₀", "PBEsol": -2.05, "RPBE": -1.26}, {"member": "amorphous Ti₄₇N₃₃O₂₀", "note": "Its record has doubts on 1 of 6 places.", "r²SCAN": -1.05, "RPBE": -0.65}, {"member": "amorphous Ti₆₀Ni₄₀"}, {"member": "amorphous VN"}, {"member": "amorphous WN", "r²SCAN": -2.34, "PBEsol": -2.62, "RPBE": -1.93}, {"member": "amorphous WSi₂", "note": "Its record has doubts on 1 of 6 places.", "r²SCAN": -1.31, "PBEsol": -1.41, "RPBE": -1.23}, {"member": "amorphous W₂C", "note": "In 3 of 6 places it took a host atom's site. Its record has doubts on 3 of 6 places.", "r²SCAN": -0.78, "PBEsol": -0.9, "RPBE": -0.65}, {"member": "amorphous W₂N", "note": "In 1 of 6 places it took a host atom's site. Its record has doubts on 5 of 6 places.", "r²SCAN": -1.7, "PBEsol": -1.88, "RPBE": -1.41}, {"member": "amorphous W₃₆Si₁₄N₅₀", "note": "Its record has doubts on 3 of 6 places.", "r²SCAN": -2.63, "PBEsol": -2.68, "RPBE": -2.01}, {"member": "amorphous W₃₉Si₂₃N₃₈", "note": "In 1 of 6 places it took a host atom's site. Its record has doubts on 4 of 6 places.", "r²SCAN": -2.15, "PBEsol": -2.3, "RPBE": -1.79}, {"member": "amorphous W₄N", "note": "In 1 of 6 places it took a host atom's site. Its record has doubts on 2 of 6 places.", "r²SCAN": -0.28, "RPBE": -0.14}, {"member": "amorphous W₅₀Si₂₀N₃₀", "note": "Its record has doubts on 1 of 6 places.", "PBEsol": -1.56, "RPBE": -1.16}, {"member": "amorphous W₆₄B₂₀N₁₆", "note": "In 1 of 6 places it took a host atom's site. Its record has doubts on 2 of 6 places.", "r²SCAN": -1.21, "PBEsol": -1.31, "RPBE": -1.0}, {"member": "amorphous ZrB₂", "note": "In 2 of 6 places it took a host atom's site. Its record has doubts on 2 of 6 places.", "PBEsol": -0.48, "RPBE": -0.33}, {"member": "amorphous Zr₄₁Si₁₁N₄₈", "note": "Its record has doubts on 2 of 6 places.", "PBEsol": -0.98, "RPBE": -0.34}]}, {"quantity": "the mean barrier of the lowest single hop that was found from where it came to rest, in eV", "methods_and_checks": [{"for": ["amorphous Al₆₀Ti₄₀", "amorphous Co₅₀Ta₅₀", "amorphous Co₅₀Ti₅₀", "amorphous Co₅₀Zr₅₀", "amorphous Co₅₅W₄₅", "amorphous Cu₅₀Ta₅₀", "amorphous Cu₅₀Zr₅₀", "amorphous Ir₄₅Ta₅₅", "amorphous Ni₅₀Ta₅₀", "amorphous Ni₅₅W₄₅", "amorphous Ni₆₀Nb₄₀", "amorphous Ru₅₀Ti₅₀", "amorphous Ru₅₀Zr₅₀", "amorphous Ru₇₀Ta₃₀", "amorphous Ti₆₀Ni₄₀"], "about": "Plane-wave PAW DFT, on paths that a learned potential proposed, in cells of 100 to 120 atoms that learned potentials quenched. The other methods are single points on them, and PBEsol's and RPBE's are scaled to their own volumes. This missed its check. In 16 scored cases in glasses of metals alone, the main method's mean barrier was on average 48% from the measured activation energy of diffusion (Hahn et al., 1987; Dörner and Mehrer, 1991; Sharma et al., 1994; Faupel et al., 2003; Rigoni et al., 2024), and too low in all, where our mark was 20%. So these single hops' barriers and rates shouldn't be taken for those of long-range diffusion. Changes between guests in one glass were off by a mean of 0.18 eV, or 65% of their measured size, and 8 of the 8 over 0.3 eV had the right sign. Ag's mean barrier in CuZr was 32% over a doubtful measurement that we had set aside beforehand. No solution energy was checked. Sites differ, so in nitrides and carbides a case's mean solution energy has a standard error of about 0.24 eV (34% of its typical size), and its mean barrier one of 0.23 eV (18%). In other hosts those are 0.16 eV (26%) and 0.18 eV (16%)."}, {"for": ["amorphous Co₂₀Fe₆₀B₂₀", "amorphous Co₆₉W₁₄P₁₇", "amorphous Fe₄₀Ni₄₀B₂₀", "amorphous Ni₈₀P₂₀", "amorphous Pd₈₀Si₂₀", "amorphous Ru₇₂B₂₈", "amorphous Ru₈₀P₂₀"], "about": "Plane-wave PAW DFT, on paths that a learned potential proposed, in cells of 100 to 120 atoms that learned potentials quenched. The other methods are single points on them, and PBEsol's and RPBE's are scaled to their own volumes. This missed its check. In 16 scored cases in Pd–Cu–Si and Fe–Ni–B glasses, the main method's mean barrier was on average 58% from the measured activation energy of diffusion (as tabulated by Faupel et al., Rev. Mod. Phys., 2003), and too low in all, where our mark was 25%. So these single hops' barriers and rates shouldn't be taken for those of long-range diffusion. Changes between guests in one glass were off by a mean of 0.84 eV, or 95% of their measured size, and 29 of the 45 over 0.3 eV had the right sign. No solution energy was checked. Sites differ, so in nitrides and carbides a case's mean solution energy has a standard error of about 0.24 eV (34% of its typical size), and its mean barrier one of 0.23 eV (18%). In other hosts those are 0.16 eV (26%) and 0.18 eV (16%)."}, {"for": ["amorphous Hf₄₁Si₁₁N₄₈", "amorphous MoN", "amorphous Mo₂C", "amorphous Mo₃₆Si₁₈N₄₆", "amorphous NbN", "amorphous Ru₃₇Ta₃₇N₂₆", "amorphous Ru₄₆W₂₈N₂₆", "amorphous TaC", "amorphous TaN", "amorphous Ta₂N", "amorphous Ta₃₆Si₁₄N₅₀", "amorphous Ta₃₉Al₁₄N₄₇", "amorphous Ta₄N", "amorphous Ta₄N₅", "amorphous Ta₄₀W₃₅Si₂₅", "amorphous Ta₅₀C₂₅N₂₅", "amorphous Ta₅₀N₃₂O₁₈", "amorphous Ta₅₀Si₂₀N₃₀", "amorphous Ta₇₅Si₂₅", "amorphous TiB₂", "amorphous TiN", "amorphous TiSi", "amorphous Ti₃₅Al₁₅N₅₀", "amorphous Ti₃₅Si₂₂N₄₃", "amorphous Ti₃₈B₂₅N₃₇", "amorphous Ti₄₂C₁₇N₄₁", "amorphous Ti₄₂Si₈N₅₀", "amorphous Ti₄₇N₃₃O₂₀", "amorphous VN", "amorphous WN", "amorphous WSi₂", "amorphous W₂C", "amorphous W₂N", "amorphous W₃₆Si₁₄N₅₀", "amorphous W₃₉Si₂₃N₃₈", "amorphous W₄N", "amorphous W₅₀Si₂₀N₃₀", "amorphous W₆₄B₂₀N₁₆", "amorphous ZrB₂", "amorphous Zr₄₁Si₁₁N₄₈"], "about": "Plane-wave PAW DFT, on paths that a learned potential proposed, in cells of 100 to 120 atoms that learned potentials quenched. The other methods are single points on them, and PBEsol's and RPBE's are scaled to their own volumes. This missed its check. It rests on three loose measurements of Cu's activation energy, with a mark of 25% on average. The last probably includes the energy of solution, and our mean top over the element is 58% under it. We found no value that we could use for amorphous Ta–N, Ta–Si–N, Ti–Si–N, W–N or a carbide. In 32 scored cases in metallic glasses the same barrier was on average 53% off, and too low in all. So these single hops' barriers and rates shouldn't be taken for those of long-range diffusion. No solution energy was checked. Sites differ, so in nitrides and carbides a case's mean solution energy has a standard error of about 0.24 eV (34% of its typical size), and its mean barrier one of 0.23 eV (18%). In other hosts those are 0.16 eV (26%) and 0.18 eV (16%)."}], "members": [{"member": "amorphous Al₆₀Ti₄₀"}, {"member": "amorphous Co₂₀Fe₆₀B₂₀"}, {"member": "amorphous Co₅₀Ta₅₀"}, {"member": "amorphous Co₅₀Ti₅₀"}, {"member": "amorphous Co₅₀Zr₅₀"}, {"member": "amorphous Co₅₅W₄₅"}, {"member": "amorphous Co₆₉W₁₄P₁₇"}, {"member": "amorphous Cu₅₀Ta₅₀", "note": "In 5 of 6 places it took a host atom's site. Its record has doubts on 1 of 6 places.", "PBEsol": 1.21, "RPBE": 1.13}, {"member": "amorphous Cu₅₀Zr₅₀", "note": "In 2 of 6 places it took a host atom's site.", "r²SCAN": 0.7, "PBEsol": 0.7, "RPBE": 0.64}, {"member": "amorphous Fe₄₀Ni₄₀B₂₀"}, {"member": "amorphous Hf₄₁Si₁₁N₄₈", "note": "Its record has doubts on 1 of 6 places.", "r²SCAN": 1.26, "PBEsol": 1.21, "RPBE": 1.16}, {"member": "amorphous Ir₄₅Ta₅₅", "note": "In 2 of 6 places it took a host atom's site.", "r²SCAN": 1.16, "PBEsol": 1.06, "RPBE": 1.05}, {"member": "amorphous MoN", "r²SCAN": 1.45, "PBEsol": 1.46, "RPBE": 1.33}, {"member": "amorphous Mo₂C", "note": "In 1 of 6 places it took a host atom's site.", "r²SCAN": 2.25, "PBEsol": 2.22, "RPBE": 2.15}, {"member": "amorphous Mo₃₆Si₁₈N₄₆"}, {"member": "amorphous NbN", "note": "Its record has doubts on 2 of 6 places.", "r²SCAN": 1.46, "RPBE": 1.32}, {"member": "amorphous Ni₅₀Ta₅₀", "note": "In 6 of 6 places it took a host atom's site.", "r²SCAN": 1.61, "PBEsol": 1.53, "RPBE": 1.41}, {"member": "amorphous Ni₅₅W₄₅", "note": "In 6 of 6 places it took a host atom's site. Its record has doubts on 1 of 6 places.", "r²SCAN": 2.48, "PBEsol": 2.52, "RPBE": 2.35}, {"member": "amorphous Ni₆₀Nb₄₀", "note": "In 4 of 6 places it took a host atom's site.", "r²SCAN": 1.54, "PBEsol": 1.53}, {"member": "amorphous Ni₈₀P₂₀"}, {"member": "amorphous Pd₈₀Si₂₀", "note": "In 2 of 6 places it took a host atom's site. Its record has doubts on 1 of 6 places.", "PBEsol": 0.8, "RPBE": 0.69}, {"member": "amorphous Ru₃₇Ta₃₇N₂₆", "r²SCAN": 1.7, "PBEsol": 1.68, "RPBE": 1.54}, {"member": "amorphous Ru₄₆W₂₈N₂₆", "note": "Its record has doubts on 2 of 6 places.", "r²SCAN": 1.49, "PBEsol": 1.47, "RPBE": 1.38}, {"member": "amorphous Ru₅₀Ti₅₀", "note": "In 4 of 6 places it took a host atom's site.", "r²SCAN": 1.29, "PBEsol": 1.23, "RPBE": 1.21}, {"member": "amorphous Ru₅₀Zr₅₀", "note": "In 2 of 6 places it took a host atom's site. Its record has doubts on 1 of 6 places.", "r²SCAN": 1.14, "PBEsol": 1.23, "RPBE": 1.11}, {"member": "amorphous Ru₇₀Ta₃₀", "note": "In 2 of 6 places it took a host atom's site. Its record has doubts on 2 of 6 places.", "r²SCAN": 1.53, "PBEsol": 1.57, "RPBE": 1.43}, {"member": "amorphous Ru₇₂B₂₈", "note": "In 4 of 6 places it took a host atom's site. Its record has doubts on 1 of 6 places.", "r²SCAN": 1.73, "PBEsol": 1.79, "RPBE": 1.62}, {"member": "amorphous Ru₈₀P₂₀", "note": "In 3 of 6 places it took a host atom's site. Its record has doubts on 1 of 6 places.", "r²SCAN": 1.63, "RPBE": 1.54}, {"member": "amorphous TaC", "note": "In 1 of 6 places it took a host atom's site. Its record has doubts on 2 of 6 places.", "PBEsol": 1.8, "RPBE": 1.66}, {"member": "amorphous TaN", "r²SCAN": 1.78, "PBEsol": 1.74, "RPBE": 1.6}, {"member": "amorphous Ta₂N", "note": "Its record has doubts on 1 of 6 places.", "r²SCAN": 1.62, "PBEsol": 1.64}, {"member": "amorphous Ta₃₆Si₁₄N₅₀", "note": "Its record has doubts on 3 of 6 places.", "r²SCAN": 1.88, "PBEsol": 1.82, "RPBE": 1.71}, {"member": "amorphous Ta₃₉Al₁₄N₄₇", "note": "Its record has doubts on 1 of 6 places.", "r²SCAN": 1.53, "PBEsol": 1.67, "RPBE": 1.31}, {"member": "amorphous Ta₄N", "note": "In 1 of 6 places it took a host atom's site.", "RPBE": 2.2}, {"member": "amorphous Ta₄N₅", "note": "Its record has doubts on 4 of 6 places.", "r²SCAN": 1.66, "RPBE": 1.51}, {"member": "amorphous Ta₄₀W₃₅Si₂₅", "note": "In 1 of 6 places it took a host atom's site. Its record has doubts on 2 of 6 places.", "PBEsol": 1.13, "RPBE": 1.09}, {"member": "amorphous Ta₅₀C₂₅N₂₅", "note": "Its record has doubts on 3 of 6 places.", "r²SCAN": 2.17, "PBEsol": 2.15, "RPBE": 2.04}, {"member": "amorphous Ta₅₀N₃₂O₁₈", "note": "5 of 6 places gave a value. Its record has doubts on 1 of 6 places.", "r²SCAN": 0.98, "PBEsol": 0.91}, {"member": "amorphous Ta₅₀Si₂₀N₃₀", "note": "In 2 of 6 places it took a host atom's site. Its record has doubts on 2 of 6 places.", "r²SCAN": 1.98, "PBEsol": 2.03, "RPBE": 1.87}, {"member": "amorphous Ta₇₅Si₂₅", "note": "In 3 of 6 places it took a host atom's site.", "r²SCAN": 1.31, "PBEsol": 1.22, "RPBE": 1.2}, {"member": "amorphous TiB₂", "note": "In 3 of 6 places it took a host atom's site. Its record has doubts on 3 of 6 places.", "r²SCAN": 2.77, "PBEsol": 2.75, "RPBE": 2.6}, {"member": "amorphous TiN", "r²SCAN": 1.92, "PBEsol": 1.75, "RPBE": 1.74}, {"member": "amorphous TiSi", "PBEsol": 1.33}, {"member": "amorphous Ti₃₅Al₁₅N₅₀", "note": "Its record has doubts on 3 of 6 places.", "r²SCAN": 2.07, "PBEsol": 1.99, "RPBE": 1.86}, {"member": "amorphous Ti₃₅Si₂₂N₄₃"}, {"member": "amorphous Ti₃₈B₂₅N₃₇", "note": "In 1 of 6 places it took a host atom's site. Its record has doubts on 1 of 6 places.", "r²SCAN": 2.01, "PBEsol": 2.03, "RPBE": 1.88}, {"member": "amorphous Ti₄₂C₁₇N₄₁", "note": "In 2 of 6 places it took a host atom's site.", "PBEsol": 1.45, "RPBE": 1.34}, {"member": "amorphous Ti₄₂Si₈N₅₀", "r²SCAN": 1.45, "PBEsol": 1.52}, {"member": "amorphous Ti₄₇N₃₃O₂₀", "note": "Its record has doubts on 1 of 6 places.", "RPBE": 1.09}, {"member": "amorphous Ti₆₀Ni₄₀"}, {"member": "amorphous VN"}, {"member": "amorphous WN", "PBEsol": 1.54, "RPBE": 1.35}, {"member": "amorphous WSi₂", "note": "Its record has doubts on 1 of 6 places.", "r²SCAN": 1.35, "PBEsol": 1.34, "RPBE": 1.26}, {"member": "amorphous W₂C", "note": "In 3 of 6 places it took a host atom's site. Its record has doubts on 3 of 6 places.", "r²SCAN": 2.91, "PBEsol": 2.94, "RPBE": 2.71}, {"member": "amorphous W₂N", "note": "In 1 of 6 places it took a host atom's site. Its record has doubts on 5 of 6 places.", "r²SCAN": 1.52, "PBEsol": 1.52}, {"member": "amorphous W₃₆Si₁₄N₅₀", "note": "Its record has doubts on 3 of 6 places.", "r²SCAN": 1.74, "PBEsol": 1.67, "RPBE": 1.56}, {"member": "amorphous W₃₉Si₂₃N₃₈", "note": "In 1 of 6 places it took a host atom's site. Its record has doubts on 4 of 6 places.", "r²SCAN": 1.82, "RPBE": 1.64}, {"member": "amorphous W₄N", "note": "In 1 of 6 places it took a host atom's site. Its record has doubts on 2 of 6 places.", "r²SCAN": 1.64, "PBEsol": 1.66, "RPBE": 1.51}, {"member": "amorphous W₅₀Si₂₀N₃₀", "note": "Its record has doubts on 1 of 6 places.", "r²SCAN": 1.82, "PBEsol": 1.8, "RPBE": 1.62}, {"member": "amorphous W₆₄B₂₀N₁₆", "note": "In 1 of 6 places it took a host atom's site. Its record has doubts on 2 of 6 places.", "PBEsol": 2.42, "RPBE": 2.22}, {"member": "amorphous ZrB₂", "note": "In 2 of 6 places it took a host atom's site. Its record has doubts on 2 of 6 places.", "PBEsol": 2.97, "RPBE": 2.71}, {"member": "amorphous Zr₄₁Si₁₁N₄₈", "note": "Its record has doubts on 2 of 6 places.", "r²SCAN": 1.02, "PBEsol": 1.19, "RPBE": 1.03}]}, {"quantity": "the mean energy at that hop's top, against the guest's element, in eV", "methods_and_checks": [{"for": ["amorphous Al₆₀Ti₄₀", "amorphous Co₅₀Ta₅₀", "amorphous Co₅₀Ti₅₀", "amorphous Co₅₀Zr₅₀", "amorphous Co₅₅W₄₅", "amorphous Cu₅₀Ta₅₀", "amorphous Cu₅₀Zr₅₀", "amorphous Ir₄₅Ta₅₅", "amorphous Ni₅₀Ta₅₀", "amorphous Ni₅₅W₄₅", "amorphous Ni₆₀Nb₄₀", "amorphous Ru₅₀Ti₅₀", "amorphous Ru₅₀Zr₅₀", "amorphous Ru₇₀Ta₃₀", "amorphous Ti₆₀Ni₄₀"], "about": "Plane-wave PAW DFT, on paths that a learned potential proposed, in cells of 100 to 120 atoms that learned potentials quenched. The other methods are single points on them, and PBEsol's and RPBE's are scaled to their own volumes. This missed its check. In 16 scored cases in glasses of metals alone, the main method's mean barrier was on average 48% from the measured activation energy of diffusion (Hahn et al., 1987; Dörner and Mehrer, 1991; Sharma et al., 1994; Faupel et al., 2003; Rigoni et al., 2024), and too low in all, where our mark was 20%. So these single hops' barriers and rates shouldn't be taken for those of long-range diffusion. Changes between guests in one glass were off by a mean of 0.18 eV, or 65% of their measured size, and 8 of the 8 over 0.3 eV had the right sign. Ag's mean barrier in CuZr was 32% over a doubtful measurement that we had set aside beforehand. No solution energy was checked. Sites differ, so in nitrides and carbides a case's mean solution energy has a standard error of about 0.24 eV (34% of its typical size), and its mean barrier one of 0.23 eV (18%). In other hosts those are 0.16 eV (26%) and 0.18 eV (16%)."}, {"for": ["amorphous Co₂₀Fe₆₀B₂₀", "amorphous Co₆₉W₁₄P₁₇", "amorphous Fe₄₀Ni₄₀B₂₀", "amorphous Ni₈₀P₂₀", "amorphous Pd₈₀Si₂₀", "amorphous Ru₇₂B₂₈", "amorphous Ru₈₀P₂₀"], "about": "Plane-wave PAW DFT, on paths that a learned potential proposed, in cells of 100 to 120 atoms that learned potentials quenched. The other methods are single points on them, and PBEsol's and RPBE's are scaled to their own volumes. This missed its check. In 16 scored cases in Pd–Cu–Si and Fe–Ni–B glasses, the main method's mean barrier was on average 58% from the measured activation energy of diffusion (as tabulated by Faupel et al., Rev. Mod. Phys., 2003), and too low in all, where our mark was 25%. So these single hops' barriers and rates shouldn't be taken for those of long-range diffusion. Changes between guests in one glass were off by a mean of 0.84 eV, or 95% of their measured size, and 29 of the 45 over 0.3 eV had the right sign. No solution energy was checked. Sites differ, so in nitrides and carbides a case's mean solution energy has a standard error of about 0.24 eV (34% of its typical size), and its mean barrier one of 0.23 eV (18%). In other hosts those are 0.16 eV (26%) and 0.18 eV (16%)."}, {"for": ["amorphous Hf₄₁Si₁₁N₄₈", "amorphous MoN", "amorphous Mo₂C", "amorphous Mo₃₆Si₁₈N₄₆", "amorphous NbN", "amorphous Ru₃₇Ta₃₇N₂₆", "amorphous Ru₄₆W₂₈N₂₆", "amorphous TaC", "amorphous TaN", "amorphous Ta₂N", "amorphous Ta₃₆Si₁₄N₅₀", "amorphous Ta₃₉Al₁₄N₄₇", "amorphous Ta₄N", "amorphous Ta₄N₅", "amorphous Ta₄₀W₃₅Si₂₅", "amorphous Ta₅₀C₂₅N₂₅", "amorphous Ta₅₀N₃₂O₁₈", "amorphous Ta₅₀Si₂₀N₃₀", "amorphous Ta₇₅Si₂₅", "amorphous TiB₂", "amorphous TiN", "amorphous TiSi", "amorphous Ti₃₅Al₁₅N₅₀", "amorphous Ti₃₅Si₂₂N₄₃", "amorphous Ti₃₈B₂₅N₃₇", "amorphous Ti₄₂C₁₇N₄₁", "amorphous Ti₄₂Si₈N₅₀", "amorphous Ti₄₇N₃₃O₂₀", "amorphous VN", "amorphous WN", "amorphous WSi₂", "amorphous W₂C", "amorphous W₂N", "amorphous W₃₆Si₁₄N₅₀", "amorphous W₃₉Si₂₃N₃₈", "amorphous W₄N", "amorphous W₅₀Si₂₀N₃₀", "amorphous W₆₄B₂₀N₁₆", "amorphous ZrB₂", "amorphous Zr₄₁Si₁₁N₄₈"], "about": "Plane-wave PAW DFT, on paths that a learned potential proposed, in cells of 100 to 120 atoms that learned potentials quenched. The other methods are single points on them, and PBEsol's and RPBE's are scaled to their own volumes. This missed its check. It rests on three loose measurements of Cu's activation energy, with a mark of 25% on average. The last probably includes the energy of solution, and our mean top over the element is 58% under it. We found no value that we could use for amorphous Ta–N, Ta–Si–N, Ti–Si–N, W–N or a carbide. In 32 scored cases in metallic glasses the same barrier was on average 53% off, and too low in all. So these single hops' barriers and rates shouldn't be taken for those of long-range diffusion. No solution energy was checked. Sites differ, so in nitrides and carbides a case's mean solution energy has a standard error of about 0.24 eV (34% of its typical size), and its mean barrier one of 0.23 eV (18%). In other hosts those are 0.16 eV (26%) and 0.18 eV (16%)."}]}]}